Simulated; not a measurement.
{"material": "A free film of brookite (Pbca) TiO2 with (001) faces, 10 layers of cations thick, at its crystal's own lattice, bare", "series": ["A free film of brookite (Pbca) TiO2 with (001) faces, at its crystal's own lattice, bare. What changes is the thickness."], "method": "Plane-wave PAW DFT in VASP 6.6.1, with static nuclei and a 600 eV cutoff, on a neutral periodic film of Ti40O80 with 14 Å of vacuum and a dipole correction. It was cut from the crystal's r²SCAN+rVV10 structure (indexed on a cell of 9.167, 5.441 and 5.123 Å at 90.0°, 90.0° and 90.0°), with a face of 5.441 × 9.167 Å at 90.0°. Energies are on a 2×1 k-mesh that is shifted off Γ. Levels are on a 2×2 one with Γ, which can miss a band's edge, and so are HSE06's energies, as differences from r²SCAN+rVV10's. One-shot HSE06 is HSE06's energy and levels on r²SCAN+rVV10's orbitals, without self-consistency. There is no vibrational energy, substrate or electrode. The learned potential PET-MAD, with an electrostatic term of ours, relaxed 515 arrangements of a face on 2 cuts of the crystal, with the inside held, and then 40 whole films. It also relaxed 3 starts made from the forms that like films take at another thickness or strain, in a smaller cell or in a like compound. With steps from PET-MAD, r²SCAN+rVV10 relaxed 7 structures, and this is the lowest that keeps the phase. The others ended +0.11, +0.58, +0.67, +0.75, +0.75 and +1.02 eV from it. No larger cell was searched, and no other phase unless this film or a like one fell into it. Every atom was free, with no symmetry. The other functionals' values are single points on that structure and on its crystal's. By our own marks, a film keeps its phase if at most a twentieth of its middle layers' bonds break, as few are new, and as vectors they lie within 0.35 Å of the crystal's on average. A bond that moves by over 1.2 Å counts as broken.", "known_errors": ["r²SCAN+rVV10's bare surface energies, as means over Wulff shapes, against 17 measured on oxides, nearly all by calorimetry on powders: 28% off on average (our mark is 25%), and 7 are too large in size; the changes between them are 79% off (mark 50%), and 37 of 49 go the right way. This missed our marks. The measurements disagree too: monoclinic ZrO2 has 3.45 J/m² by its heat of solution (Radha et al., 2009), and 1.93 by that of adsorbing water (Drazin and Castro, 2015).", "r²SCAN+rVV10's shifts of the outer atoms, against 18 from diffraction on TiO2, Al2O3, MgO and ZnO: 64% off on average (our mark is 40%), and 12 are too large in size; 16 of 18 have the right sign. This missed our marks.", "The crystals' ionisation energies in HSE06, one-shot or self-consistent, against 9 from photoemission on oxides and GaN: 7% off on average (our mark is 10%), and 3 are too large in size; the changes between them are 71% off (mark 50%), and 24 of 27 go the right way. This missed our marks.", "A search with twice the effort, from another seed, found a lower form, by over 0.02 J/m², in 0 of 40 bare films that keep their phase. The largest gain was 0.00 J/m², or 0% of their mean surface energy.", "The records give the forms so found, but a film with no such start may have missed as much.", "In PBEsol, Quantum ESPRESSO's energies for each area differ from VASP's by 1.1% on average, in 82 of our bare films.", "On average over the 83 of our bare TiO2 films that had both, one-shot HSE06 differs from self-consistent HSE06 by 1.2% in the energy for each area, -0.04 eV (-0.4%) in the ionisation energy and +0.40 eV (+10.1%) in the gap.", "All these functionals put the anatase, brookite and α-PbO₂-type crystals under rutile, but calorimetry has the first two 27 and 7 meV per cation over it (Ranade et al., 2002), so comparisons of TiO2's phases are biased against rutile."], "thickness_at_the_crystal's_density_nm": 2.56, "r²SCAN+rVV10_phase": "Of the 120 bonds that its middle has as cut, it has broken 0, and it has made 0 new. As vectors they lie 0.02 Å from the crystal's. The coordination there is 5.8. So it keeps its phase.", "energies": {"about": "The film's energy over that of its crystal, for the area of its two faces, so it's their mean.", "surface_energy_J_per_m2": {"r²SCAN+rVV10": 1.309, "r²SCAN": 1.025, "PBEsol": 0.905, "LDA": 1.211, "one-shot HSE06": 0.786, "spread_as_percent_of_the_main_value": 40}, "the_compound's_usual_phase": "rutile (P4₂/mnm)", "the_film's_energy_over_that_phase's_crystal_meV_per_cation": {"r²SCAN+rVV10": 188.1, "r²SCAN": 130.8, "PBEsol": 98.9, "LDA": 156.8, "one-shot HSE06": 79.7}, "its_own_crystal's_part_of_that_meV_per_cation": {"r²SCAN+rVV10": -15.8, "r²SCAN": -28.7, "PBEsol": -41.9, "LDA": -31.7, "one-shot HSE06": -42.7}}, "r²SCAN+rVV10_stress": {"about": "The film's stress beyond its crystal's, as the mean of its two faces. It's positive where a face would shrink, and x is along the cell's first axis.", "surface_stress_N_per_m": {"xx": -1.49, "yy": -1.95, "xy": 0.0}}, "levels_eV": {"the_top's_vacuum_over_the_bottom's": {"r²SCAN+rVV10": 0.01, "r²SCAN": 0.01, "PBEsol": 0.01, "LDA": 0.01}, "about_the_edges": "Against the vacuum beside each face. The film's own edges are its last filled and first empty levels, wherever in the film they lie. The crystal's edges are those of the bulk, placed by the mean potential at the middle layers' cations, so they leave out surface states and confinement.", "the_film's_own_edges": {"r²SCAN+rVV10": {"top": {"ionisation_energy": 8.58, "electron_affinity": 6.15}, "bottom": {"ionisation_energy": 8.58, "electron_affinity": 6.15}, "gap": 2.43}, "one-shot HSE06": {"top": {"ionisation_energy": 9.3, "electron_affinity": 5.32}, "bottom": {"ionisation_energy": 9.29, "electron_affinity": 5.31}, "gap": 3.98}}, "the_crystal's_edges": {"r²SCAN+rVV10": {"top": {"ionisation_energy": 8.88, "electron_affinity": 6.16}, "bottom": {"ionisation_energy": 8.88, "electron_affinity": 6.16}, "gap": 2.72}, "one-shot HSE06": {"top": {"ionisation_energy": 9.57, "electron_affinity": 5.33}, "bottom": {"ionisation_energy": 9.57, "electron_affinity": 5.33}, "gap": 4.24}}}, "r²SCAN+rVV10_structure": {"about": "Coordinations are Hoppe's effective ones, with their weighted bond lengths. An anion's charge is Bader's, with its hydrogens'. A face's anions are those down to 1.2 Å under its outer layer of cations. As cut, each layer has cations at more than one height, and the spacings are between the layers' mean heights, not between single planes.", "space_group_within_0.05_A": "Pca2_1", "its_cut_leaves_two_like_faces": true, "the_crystal": {"coordination": 5.8, "bond_A": 1.943, "bader_charge_e": 2.35, "anions": ["16 O on 3 cations at 1.96 Å, -1.18 e"]}, "layers_of_cations_from_the_top": {"coordination": [4.1, 5.2, 5.8, 5.7, 5.8, 5.8, 5.7, 5.8, 5.2, 4.1], "bond_A": [1.84, 1.912, 1.941, 1.941, 1.943, 1.943, 1.941, 1.941, 1.912, 1.84], "bader_charge_e": [2.27, 2.32, 2.35, 2.35, 2.35, 2.35, 2.35, 2.35, 2.32, 2.27]}, "spacings_between_them_A": [2.572, 2.539, 2.563, 2.557, 2.562, 2.539, 2.572], "their_changes_from_the_crystal's_percent": [12.3, 0.4, -0.9, 0.0, -0.2, 0.0, -0.9, 0.4, 12.2], "each_face's_anions_and_any_foreign_ones_inside": {"top": ["8 O on 2 cations at 1.82 Å, -1.10 e"], "bottom": ["8 O on 2 cations at 1.82 Å, -1.10 e"]}, "cell_A": [[5.441, 0.0, 0.0], [0.0, 9.167, 0.0], [0.0, 0.0, 41.1]], "fractional_positions": {"O": "0.2671 0.2208 0.8292; 0.7671 0.2797 0.8292; 0.0086 0.9987 0.7937; 0.5079 0.5014 0.7936; 0.9257 0.7103 0.7859; 0.4259 0.7900 0.7859; 0.6685 0.2020 0.7717; 0.1685 0.2978 0.7717; 0.8305 0.5067 0.7408; 0.3300 0.9936 0.7407; 0.0983 0.7712 0.7243; 0.5982 0.7288 0.7242; 0.3681 0.2772 0.7128; 0.8679 0.2233 0.7127; 0.6412 0.0058 0.6969; 0.1411 0.4943 0.6969; 0.1384 0.9900 0.6783; 0.6386 0.5100 0.6783; 0.8768 0.7310 0.6610; 0.3770 0.7695 0.6609; 0.5895 0.2289 0.6512; 0.0897 0.2710 0.6511; 0.3347 0.4934 0.6328; 0.8347 0.0070 0.6328; 0.8351 0.5109 0.6163; 0.3351 0.9894 0.6163; 0.0972 0.7682 0.5981; 0.5970 0.7317 0.5981; 0.3717 0.2697 0.5891; 0.8715 0.2308 0.5890; 0.6328 0.0101 0.5704; 0.1328 0.4900 0.5704; 0.1328 0.9898 0.5541; 0.6328 0.5103 0.5541; 0.8727 0.7311 0.5356; 0.3729 0.7694 0.5355; 0.5941 0.2306 0.5267; 0.0943 0.2693 0.5266; 0.3351 0.4900 0.5082; 0.8351 0.0103 0.5082; 0.8351 0.5102 0.4918; 0.3351 0.9900 0.4918; 0.0942 0.7693 0.4733; 0.5941 0.7306 0.4733; 0.3728 0.2694 0.4644; 0.8727 0.2311 0.4644; 0.6328 0.0103 0.4459; 0.1328 0.4897 0.4459; 0.1328 0.9900 0.4296; 0.6328 0.5101 0.4296; 0.8715 0.7307 0.4110; 0.3718 0.7698 0.4109; 0.5971 0.2317 0.4019; 0.0972 0.2681 0.4019; 0.3351 0.4894 0.3837; 0.8352 0.0109 0.3837; 0.8347 0.5069 0.3672; 0.3347 0.9934 0.3672; 0.0897 0.7710 0.3489; 0.5895 0.7288 0.3488; 0.3770 0.2695 0.3391; 0.8768 0.2310 0.3390; 0.6386 0.0100 0.3217; 0.1384 0.4900 0.3216; 0.1412 0.9943 0.3031; 0.6413 0.5058 0.3031; 0.8679 0.7233 0.2873; 0.3681 0.7772 0.2872; 0.5981 0.2288 0.2758; 0.0982 0.2712 0.2757; 0.3301 0.4936 0.2592; 0.8306 0.0067 0.2592; 0.1687 0.7977 0.2283; 0.6687 0.7021 0.2283; 0.4258 0.2900 0.2141; 0.9256 0.2104 0.2141; 0.5079 0.0014 0.2064; 0.0085 0.4987 0.2062; 0.7673 0.7798 0.1708; 0.2673 0.7208 0.1708", "Ti": "0.9999 0.1900 0.8046; 0.4998 0.3102 0.8046; 0.1414 0.8511 0.7709; 0.6413 0.6491 0.7709; 0.0537 0.3620 0.7323; 0.5535 0.1381 0.7323; 0.8930 0.6372 0.7033; 0.3929 0.8630 0.7033; 0.8914 0.1207 0.6714; 0.3913 0.3796 0.6714; 0.5874 0.6326 0.6390; 0.0872 0.8677 0.6390; 0.0764 0.3700 0.6107; 0.5764 0.1303 0.6107; 0.3904 0.8710 0.5762; 0.8905 0.6291 0.5762; 0.8890 0.1282 0.5483; 0.3889 0.3718 0.5483; 0.5792 0.6295 0.5139; 0.0791 0.8708 0.5139; 0.0790 0.3708 0.4861; 0.5791 0.1295 0.4861; 0.3889 0.8718 0.4517; 0.8889 0.6282 0.4516; 0.8905 0.1291 0.4238; 0.3904 0.3710 0.4238; 0.5765 0.6303 0.3893; 0.0764 0.8700 0.3893; 0.0872 0.3677 0.3610; 0.5874 0.1326 0.3610; 0.3913 0.8796 0.3286; 0.8914 0.6206 0.3286; 0.3929 0.3630 0.2967; 0.8930 0.1372 0.2967; 0.0537 0.8620 0.2677; 0.5535 0.6382 0.2677; 0.6412 0.1491 0.2291; 0.1413 0.3511 0.2290; 0.4999 0.8102 0.1954; 0.0000 0.6900 0.1954"}}, "notes_on_the_results": {"doubts": ["It lies on another cut of the crystal than the one that breaks the fewest bonds, on which it ended higher or left its phase. Like films may lie on either cut, and a difference between them can be mainly due to that."]}, "run_times": ["a crystal's r²SCAN+rVV10 relaxation in VASP, with steps from PET-MAD (24 atoms): 976 s on 16 vCPUs (Intel Xeon).", "a search of the faces with the learned potential PET-MAD, 3 runs (120 atoms): 196 to 316 s each on 16 vCPUs (AMD EPYC).", "a film's r²SCAN+rVV10 relaxation in VASP, with steps from PET-MAD, 8 runs (120 atoms): 1,960 to 5,646 s each on 32 vCPUs (AMD EPYC, Intel Xeon).", "relaxations with the learned potential PET-MAD, 3 runs (120 atoms): 26 to 38 s each on 8 vCPUs (AMD EPYC).", "a film's single points in VASP, in r²SCAN+rVV10, r²SCAN, PBEsol and the LDA, with Bader's charges by critic2 (120 atoms): 5,693 s on 32 vCPUs (Intel Xeon).", "a film's one-shot HSE06 single point in VASP, after one in r²SCAN+rVV10 (120 atoms): 8,419 s on 32 vCPUs (AMD EPYC).", "a crystal's single points in VASP, in r²SCAN+rVV10, r²SCAN, PBEsol and the LDA, with Bader's charges by critic2, 2 runs (6 to 24 atoms): 170 to 580 s each on 8 vCPUs (AMD EPYC).", "a crystal's one-shot HSE06 single point in VASP, after one in r²SCAN+rVV10, 2 runs (24 atoms): 318 to 511 s each on 16 vCPUs (AMD EPYC).", "a crystal's single points in VASP, in r²SCAN+rVV10, r²SCAN, PBEsol and the LDA, with Bader's charges by critic2 (24 atoms): 640 s on 16 vCPUs (AMD EPYC).", "a crystal's r²SCAN+rVV10 relaxation in VASP, with steps from PET-MAD (6 atoms): 218 s on 8 vCPUs (AMD EPYC).", "a crystal's one-shot HSE06 single point in VASP, after one in r²SCAN+rVV10 (6 atoms): 351 s on 8 vCPUs (AMD EPYC)."]}